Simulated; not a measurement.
{"formula": "C24H12Cl4O8S8", "space_group": "C2/m", "property": "Bader charges", "method": {"name": "r²SCAN+rVV10, with Bader's analysis of the density", "program": "our DFT code", "known_error": "In our tests on over 100 crystals, our DFT code's and VASP's mean charges of an element differed by 0.01 e in the median, and by about 0.3 e at most, in perchlorates, where our DFT code's match a calculation with all the electrons."}, "notes": ["Sites are numbered by element in the order of the structure's list, and are given only where an element's atoms differ by 0.05 e or more.", "A Bader charge is not an oxidation state: in a salt it's usually smaller, and in an alloy it also counts how the atoms share the space.", "Our own script averages the atoms' charges, and gives any maximum of the density on a bond between two like atoms of a non-metal or metalloid to those atoms."], "caution": "The crystal's structure or ground state is in some doubt; see the notes after the results.", "structure": {"cell": {"a": 12.977, "b": 13.486, "c": 9.115, "beta": 118.06}, "sites": [["C", "4i", 0.033, 0, 0.1741], ["C", "4i", 0.3804, 0, 0.9235], ["C", "8j", 0.02, 0.0912, 0.094], ["C", "8j", 0.0612, 0.4091, 0.0392], ["C", "8j", 0.1338, 0.2661, 0.5219], ["C", "8j", 0.1526, 0.4484, 0.6042], ["C", "8j", 0.1498, 0.2666, 0.6789], ["H", "8j", 0.0811, 0.2675, 0.0925], ["H", "8j", 0.1192, 0.2013, 0.4441], ["H", "8j", 0.1532, 0.2015, 0.7503], ["O", "8j", 0.0396, 0.1737, 0.1651], ["O", "8j", 0.1245, 0.3248, 0.0784], ["S", "8j", 0.1339, 0.379, 0.4344], ["S", "8j", 0.1639, 0.3801, 0.7711], ["Cl", "4i", 0.0739, 0, 0.3847], ["Cl", "4i", 0.2292, 0, 0.822]], "relaxed_in": "r²SCAN+rVV10", "starting_structure": "a measured one from the Crystallography Open Database"}, "values": {"mean_charges_e": {"C": 0.14, "H": 0.34, "O": -1.22, "S": 0.4, "Cl": -0.25}, "charges_of_unlike_sites_e": {"C1": 0.03, "C2": 0.07, "C3": 0.91, "C4": 0.64, "C5": -0.2, "C6": -0.35, "C7": -0.18, "H1": 0.65, "H2": 0.2, "H3": 0.18}, "mean_basin_volumes_Å3": {"C": 9.5, "H": 4.0, "O": 16.0, "S": 22.4, "Cl": 28.6}}, "ground_state": {"method": "r²SCAN+rVV10", "program": "our DFT code", "energy_above_hull_meV_per_atom": 311, "magnetic_order": "none"}, "notes_on_the_results": {"notes": ["The remaining notes are on the crystal's structure and ground state.", "In our tests on crystals of molecules, so narrow a gap in r²SCAN+rVV10 was typically 25 to 40% narrower than HSE06's, which may itself be too narrow."]}, "run_times": {"this_property": ["Our DFT code, r²SCAN+rVV10 single point with Bader charges (56 atoms, 60 k-points): 51 s on 16 vCPUs (Intel Xeon)."]}}